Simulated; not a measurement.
{"formula": "BaMgZn2", "space_group": "Pnma", "property": "optical response and colour of a metal", "method": {"name": "r²SCAN", "program": "dft", "known_error": "In our tests on 21 metals, its reflectance near 633 nm missed the measured one by 4 percentage points in the median, but by 19 to 28 in copper, TiN and AuAl₂, and in an earlier test by 38 in VN."}, "notes": ["The spectrum is that of independent particles, without local fields or spin–orbit coupling. The free electrons' damping isn't calculated, but taken as 0.1 eV. The transitions between bands are smeared by 0.1 eV, and their lifetimes, which would smooth peaks and dips, are left out.", "A reflectance is a flat surface's at normal incidence, and the colour is that of its mirror reflection in daylight. They and ε are means over polarisations. The film is free-standing and has that mean ε, and the sunlight is AM1.5G. The sphere is far smaller than the wavelength, and a value for a range is a mean over photon energy. The dip is the lowest clear local minimum from 390 to 750 nm, and its place is only rough.", "The lowest plasmon is taken as the first energy at which ε₁ rises through zero with an ε₂ under 2, or under 5 if that zero is sharp. The strongest peak of energy loss can lie far higher. Over 8 eV ε₁ often grazes zero, so the plasmon can be many eV wide, and another zero could have counted. Its energy hasn't been tested against measurement."], "structure": {"cell": {"a": 7.6, "b": 7.055, "c": 8.022}, "sites": [["Ba", "4c", 0.0161, 0.25, 0.1514], ["Mg", "4c", 0.3348, 0.25, 0.8079], ["Zn", "8d", 0.1421, 0.0737, 0.5462]], "relaxed_in": "r²SCAN", "starting_structure": "a calculated one from the Alexandria database"}, "values": {"unscreened_plasma_energy_of_free_electrons_eV": 2.92, "least_unscreened_plasma_energy_over_polarisations_eV": 2.56, "polarisation_of_plasmon_and_onset": "along b", "lowest_plasmon_eV": 9.78, "interband_onset_eV": null, "reflectance_percent": {"450 nm": 61, "550 nm": 61, "633 nm": 63, "650 nm": 64}, "permittivity_at_633_nm": {"ε1": -8.5, "ε2": 15}, "dip_in_reflectance": {"wavelength_nm": 410, "reflectance_percent": 56}, "interband_ε2": {"0.5 eV": 95, "0.75 eV": 60, "1 eV": 37, "1.25 eV": 26, "1.5 eV": 21, "2 eV": 14, "3 eV": 8.4, "5 eV": 2.8}, "plasmonic_quality_−ε1/ε2_at_633_nm": 0.56, "colour_CIELAB": {"L*": 83, "a*": -1, "b*": 1, "C*": 1}, "sunlight_absorbed_by_an_opaque_piece_percent": 34, "daylight_through_a_10_nm_film_percent": 29, "width_of_hyperbolic_range_eV": 0.0, "absorption_of_a_small_sphere_in_water_um2_per_um3": {"400 to 700 nm": 22, "700 to 1350 nm": 5.2}, "mean_interband_ε2_from_800_to_2500_nm": 44}, "ground_state": {"method": "r²SCAN", "program": "dft", "energy_above_hull_meV_per_atom": 31, "magnetic_order": "none"}, "notes_on_the_results": {"notes": ["The free electrons' plasma energy is 2.92 eV (2.6 along a, 3.3 along b and 2.8 along c). The plasmon is given for light polarised along b, where the crystal conducts best. With the transitions between bands, the lowest plasmon lies at 9.78 eV, where that polarisation's ε₁ rises through zero and ε₂, with the free electrons' part, is 0.40.", "For light polarised along b, the ε₂ of the transitions between bands is already over 1 at 0.3 eV, the lowest energy that is looked at, so no onset is given. A clear window, in which it stays under 1 just above the plasmon, is looked for only where the plasmon lies under 5 eV.", "At 633 nm, by axis, ε is −7.3 + 16i along a, −13 + 14i along b and −4.9 + 16i along c. Depending on the polarisation, it reflects 61% along a, 71% along b and 57% along c, a contrast of 14 points.", "The absorption of a small sphere of it in water has no strong, clear peak between 0.5 and 5 eV, but rises to 186 μm² per μm³ by 5 eV. The sphere's plasmon needs ε₁ near −3.5 and a small ε₂.", "From 0.47 eV to 0.54 eV, ε₁ is negative for one polarisation and positive for another. But to count as hyperbolic it has to be larger in size than ε₂ in both, and no such range is 0.05 eV wide. Within that stretch it comes nearest at 0.52 eV, where ε is 1.3 + 85i along a, −47 + 142i along b and −16 + 71i along c."]}, "run_times": {"this_property": ["r²SCAN single point with independent-particle optics (16 atoms, 150 k-points, 75-point k-mesh for the optics, 227 bands, k·p interpolation between the k-points): 55 s on 16 vCPUs (AMD EPYC)."]}}